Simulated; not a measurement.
{"formula": "Na3Th(CO3)4", "space_group": "R32", "property": "refractive index and optical absorption", "method": {"name": "r²SCAN by independent particles, moved to HSE06's gap, without excitons, local fields, phonons or spin–orbit coupling", "program": "dft", "known_error": "We have no test on magnets, and in our tests on 54 other crystals with direct gaps over 1.2 eV, it missed the refractive index measured below the gap by 3% on average."}, "notes": ["The onsets share the error of HSE06's gap. We have no test on such magnets, and in our tests on 44 magnetic insulators of 3d metals HSE06 missed the measured gap by 0.7 eV on average.", "Coordinates of k are in the reciprocal axes of the conventional cell.", "The remaining notes are on the crystal's structure and ground state.", "r²SCAN can choose the wrong magnetic order, or give one to a crystal that really has none."], "caution": "Some of these results are doubtful; see the notes after them.", "structure": {"cell": {"a": 9.872, "c": 8.771}, "sites": [["Na", "9d", 0.5299, 0, 0], ["Th", "3a", 0, 0, 0], ["C", "3b", 0, 0, 0.5], ["C", "9e", 0.4716, 0, 0.5], ["O", "9e", 0.5982, 0, 0.5], ["O", "9e", 0.8722, 0, 0.5], ["O", "18f", 0.0059, 0.2018, 0.8429]], "relaxed_in": "r²SCAN", "starting_structure": "a calculated one from the Alexandria database"}, "values": {"refractive_index_at_long_wavelengths": 1.71, "electronic_permittivity": 2.95, "refractive_index_at_589_nm": 2.12, "refractive_index_at_589_nm_by_polarisation": {"across c": 2.42, "along c": 1.52}, "birefringence_at_long_wavelengths": 0.317, "birefringence_at_589_nm": 0.903, "abbe_number": null, "onset_of_direct_absorption_at_1_per_μm_eV": 2.06, "onset_above_band_gap_eV": 0.01, "onset_of_direct_absorption_at_10_per_μm_eV": 2.09, "direct_absorption_at_589_nm_per_μm": 12, "efficiency_of_an_ideal_solar_cell_0.5_μm_thick_by_direct_absorption_percent": 15.9}, "ground_state": {"method": "r²SCAN", "program": "dft", "energy_above_hull_meV_per_atom": 69, "magnetic_order": "ferromagnetic", "kind_of_order_is_decided_in_this_method": false}, "notes_on_the_results": {"notes": ["Every transition is moved up by 1.26 eV, which makes the least direct gap 2.06 eV, as in HSE06. That is also its band gap, to within 0.02 eV.", "The transition across r²SCAN's least direct gap, at the zone-boundary point k = (0.5, 0.5, 0), is weak: its Kane energy 2|p|²/m is 0.02 eV, as a mean over polarisations (0.02 across c and 0.00 along c). No transition at that point up to 3.0 eV higher has a mean Kane energy of 1 eV. But absorption is strong just above that gap, so the transition across the least direct gap doesn't describe the edge.", "Some polarisation reaches 1 per μm at 2.06 eV, but from 4.22 to 5.67 eV none does, and only at 5.68 eV do they all. By axis, it is first reached at 2.06 eV across c and 5.68 eV along c. In between, the strongest absorption falls back to 0.00 per μm, at 5.06 eV.", "Up to 9 eV, the mean ε₂, smoothed by 0.1 eV, has 5 peaks, of which the lowest in energy and the most prominent are 1.6 at 2.2 eV, 1.6 at 3.1 eV, 0.72 at 5.9 eV and 2.1 at 8.7 eV.", "Light of 589 nm lies above the direct gap, so the index there is the real part of a complex one, which we haven't tested and which can change fast with the wavelength. The mean index doesn't rise from 656 nm to 486, where it is 1.89 and 1.59, so it has no Abbe number.", "The mean indices, the absorption, its onsets and the efficiency are from n and k averaged over the three principal polarisations, whose permittivities are the eigenvalues of the complex tensor. The electronic permittivity is the mean of those eigenvalues in the static limit, and so needn't be the mean index squared. At 589 nm the three polarisations have indices of 1.52, 2.42 and 2.42, and coefficients 4πk/λ of 0.13, 18 and 18 per μm. Where the polarisations differ much, a real film or powder can be far from their mean, depending on its grains' size and orientation.", "Sunlight (AM1.5G) offers 13.7 mA/cm² above the band gap of 2.04 eV, of which a film 500 nm thick on a mirror, with no reflection at its front, absorbs 9.9. With only the radiative loss of a perfect absorber with that gap, a film's efficiency would be 15.9%. That is as uncertain as the absorption near the edge.", "The shift exceeds the gap that it corrects, so the strength of the absorption near the edge is uncertain. Where that absorption is strong, the index is uncertain too, even at long wavelengths. In a magnet one shift for all transitions is crude, and those within an ion's own shell, which colour many such crystals, are missing. Local fields, which are strong in a molecule or a molecular ion, would lower the index most along its bonds, and can halve the birefringence, though they hardly changed a carbonate's.", "The remaining notes are on the crystal's structure and ground state.", "The magnetic order is undecided, since the lowest states are too close to rank with confidence.", "Where a spin is spread over several atoms, as here, the gap in r²SCAN was typically about half of HSE06's in our tests."]}, "run_times": {"this_property": ["HSE06 single point with band energies (20 atoms, 54 k-points, bands at 4 k-points, spin-polarised): 2.1 min on 16 vCPUs (Intel Xeon).", "r²SCAN single point with independent-particle optics (20 atoms, 160 k-points, 132 bands, k·p interpolation between the k-points, spin-polarised): 47 s on 16 vCPUs (Intel Xeon).", "r²SCAN single point with independent-particle optics (20 atoms, 160 k-points, 1 k-point for the optics, 38 empty bands, spin-polarised): 46 s on 16 vCPUs (Intel Xeon).", "Together these used 58 vCPU-minutes."]}}